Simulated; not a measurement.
{"formula": "Fe(SeO3)2", "space_group": "P2_1/c", "property": "magnetocrystalline anisotropy and orbital moments", "method": {"name": "r²SCAN with spin–orbit coupling, in the projected form, by second variation, without the spins' canting", "program": "dft", "known_error": "Our tests hardly cover such a crystal, and so don't give its error. r²SCAN has no unique form for spins that can tilt. On 60 random magnets with small cells, in the DFT code but with older PAW data and coarser k-meshes, the spin–orbit part in its multicollinear form, which we trust less, differed from the projected form's by a median of 21%, and had the other sign for 6."}, "notes": ["The anisotropy field is 2K/M, the magnetic hardness is √(K/μ₀M²), and the bound on the energy product is for a coercivity as large as that field.", "None of the insulators with first-row d³ or high-spin d⁵ ions that we set against measurement had a measured anisotropy over 0.3 meV per magnetic atom. Where the calculated one was larger, PBE and r²SCAN have differed by as much as a factor of two or three.", "The anisotropy is for 0 K, and includes the dipolar energy. We haven't tested the orbital moments against measurements.", "An element's sites are numbered as they come in the structure.", "The remaining notes are on the crystal's structure and ground state.", "In our tests on oxides, the gap in r²SCAN with a U missed measured ones by 0.5 eV on average, and was about as often too wide as too narrow.", "r²SCAN+U can choose the wrong magnetic order, or give one to a crystal that really has none."], "caution": "Some of these results are doubtful; see the notes after them.", "values": {"anisotropy_constant_MJ_per_m3": 0.71, "anisotropy_energy_meV_per_magnetic_atom": 0.59, "easy_axis": "[0.71 0 1]", "hard_axis": "[1 0 0.12]", "direction_is_clear_of_the_known_error": null, "anisotropy_field_T": 5.1, "magnetic_hardness_parameter": 2.7, "bound_on_the_energy_product_kJ_per_m3": 24, "spin_magnetisation_T": 0.35, "orbital_moments_μB": {"spins along [0.71 0 1]": {"Fe": 0.006, "O3": 0.003}, "spins along b": {"Fe": 0.014, "O3": 0.001}}}, "structure": {"cell": {"a": 5.129, "b": 6.736, "c": 9.28, "beta": 123.83}, "sites": [["Fe", "2a", 0, 0, 0], ["Se", "4e", 0.3167, 0.1722, 0.8079], ["O", "4e", 0.2083, 0.0903, 0.249], ["O", "4e", 0.2821, 0.7156, 0.5789], ["O", "4e", 0.2879, 0.1639, 0.9853]], "relaxed_in": "r²SCAN+U (U = 2.5 eV on Fe)", "starting_structure": "a guess, made by putting other elements into another crystal's structure, and relaxing or resizing it with learned potentials"}, "ground_state": {"method": "r²SCAN+U", "program": "dft", "energy_above_hull_meV_per_atom": 85, "magnetic_order": "ferromagnetic"}, "notes_on_the_results": {"notes": ["These values may be far off, even in sign, since it is an insulator whose Fe has 4 of one spin's d orbitals, and none of the other's, over 80% full.", "Spin–orbit coupling is added to the collinear state by second variation. In r²SCAN the spin moments within atomic spheres are Fe 3.23, O1 0.09, O3 0.07 μB. This calculation leaves out the U, so its moments and gap differ from the ground state's. Without spin–orbit coupling, and on a rough k-mesh, the gap is about 0.2 eV.", "The easiest direction comes out as [0.71 0 1]. Spins along b cost 0.59 meV per magnetic atom more, and along [1 0 0.12], the hardest, 0.67. The barrier between the first two is K = 0.71 MJ/m³.", "In meV per magnetic atom, the energy along b less that along [0.71 0 1] is made of +0.59 from spin–orbit coupling in second variation and +0.00 from the dipolar fields between the atoms (without a sample's shape). Half the change in each element's spin–orbit energy is Fe +0.67, Se −0.01, O −0.07. That splits what two elements cause together equally between them, and would add up to the first part if second order were exact.", "Orbital moments are means over a site's atoms, projected on orthogonalised (Löwdin) atomic orbitals, in second variation, and positive where parallel to the atom's spin.", "The dipolar part is summed over the spin density of the run without spin–orbit coupling. It leaves out each atom's field on itself, taking an atom to be all the points that lie nearest to it. With touching spheres as the atoms, it would be +0.01 meV per magnetic atom, in place of +0.00.", "In its projected form, r²SCAN sees the spin density only along the direction that is being tested, so a tilt of the spins away from that direction has no exchange field. Symmetry lets the spins cant when they lie along some of these directions. The projected form leaves out the energy of that canting, which can exceed the whole anisotropy, and reverse its sign. Second variation in the multicollinear form, which includes canting but can also give an ion a false anisotropy, above all one of spin ½, would make the whole energy along b less that along [0.71 0 1] +1.79 meV per magnetic atom, in place of +0.59.", "The finest k-mesh has 576 points, with a smearing of 0.05 eV. The directions are compared by their free energies at that smearing. The PAW data and the cutoff, of 594 eV, are the defaults of the DFT code.", "The remaining notes are on the crystal's structure and ground state.", "The gap depends on the magnetic order: on the k-points of the final runs in r²SCAN+U, an order with opposed spins at +3.5 meV per Fe has a gap about 0.4 eV wider than the given order's."]}, "run_times": {"this_property": ["r²SCAN single point (18 atoms, 72 k-points, spin-polarised): 41 s on 4 vCPUs (Intel Xeon).", "NumPy and SciPy, dipolar sum over the spin density: 15 s on 4 vCPUs (Intel Xeon).", "r²SCAN single point with force-theorem magnetic anisotropy, continued from the converged state, 2 runs (18 atoms, 72 k-points, 576-point k-mesh for the non-self-consistent bands, spin-polarised): 3.9 to 6.2 min each on 4 vCPUs (Intel Xeon).", "Together these used 44 vCPU-minutes."]}}